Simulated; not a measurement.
{"formula": "YNbON2", "space_group": "Pmc2_1", "property": "refractive index and optical absorption", "method": {"name": "r²SCAN by independent particles, moved to HSE06's gap, without excitons, local fields, phonons or spin–orbit coupling", "program": "dft", "known_error": "In our tests on 54 crystals with direct gaps over 1.2 eV, it missed the refractive index measured below the gap by 3% on average, while Abbe numbers were about a quarter too high, and absorption near the edge was often only half the measured."}, "notes": ["The onsets share the error of HSE06's gap. In our tests on 25 oxides of early transition metals to which it gave 2 to 4 eV, HSE06 missed the measured gap, mostly an edge of absorption, by 0.4 eV on average, and was usually too wide.", "The remaining notes are on the crystal's structure and ground state.", "The gap in r²SCAN is typically 20 to 30% too narrow, by our tests."], "structure": {"cell": {"a": 7.824, "b": 5.518, "c": 5.754}, "sites": [["Y", "2a", 0, 0.249, 0], ["Y", "2b", 0.5, 0.2462, 0.1133], ["Nb", "4c", 0.2568, 0.2656, 0.5707], ["O", "4c", 0.2012, 0.0611, 0.2219], ["N", "2a", 0, 0.3372, 0.5737], ["N", "2b", 0.5, 0.1468, 0.5034], ["N", "4c", 0.2996, 0.4402, 0.8547]], "relaxed_in": "r²SCAN", "starting_structure": "a calculated one from the Open Quantum Materials Database"}, "values": {"refractive_index_at_long_wavelengths": 2.87, "electronic_permittivity": 8.21, "refractive_index_at_589_nm": 3.17, "refractive_index_at_589_nm_by_polarisation": {"along a": 3.39, "along b": 2.97, "along c": 3.14}, "birefringence_at_long_wavelengths": 0.277, "birefringence_at_589_nm": 0.419, "abbe_number": null, "onset_of_direct_absorption_at_1_per_μm_eV": 2.55, "onset_above_band_gap_eV": 0.36, "onset_of_direct_absorption_at_10_per_μm_eV": 2.89, "direct_absorption_at_589_nm_per_μm": 0, "efficiency_of_an_ideal_solar_cell_0.5_μm_thick_by_direct_absorption_percent": 9.9}, "ground_state": {"method": "r²SCAN", "program": "dft", "energy_above_hull_meV_per_atom": 59, "magnetic_order": "none"}, "notes_on_the_results": {"notes": ["Every transition is moved up by 0.65 eV, which makes the least direct gap 2.46 eV, as in HSE06. The band gap in HSE06 is 2.19 eV, and without phonons nothing is absorbed between the two.", "The transition across r²SCAN's least direct gap, at Γ, is weak: its Kane energy 2|p|²/m is 0.11 eV, as a mean over polarisations (0.33 along a, 0.00 along b and 0.00 along c). The first transition at that point whose mean Kane energy is 1 eV or more lies 0.72 eV higher.", "Some polarisation reaches 1 per μm at 2.52 eV, and at 2.61 eV all of them do, a spread of 0.09 eV. By axis, it is first reached at 2.52 eV along a, 2.61 eV along b and 2.54 eV along c.", "Up to 9 eV, the mean ε₂, smoothed by 0.1 eV, has peaks of 8.9 at 3.5 eV and 8.8 at 4.8 eV.", "The mean index rises by 0.4170 from 656 to 486 nm, for an Abbe number of 5.2, which doesn't count, since the crystal absorbs at or near those wavelengths.", "Sunlight (AM1.5G) offers 10.8 mA/cm² above the band gap of 2.19 eV, of which a film 500 nm thick on a mirror, with no reflection at its front, absorbs 5.8 by direct transitions. With only the radiative loss of a perfect absorber with that gap, a film's efficiency would be 9.9%."]}, "run_times": {"this_property": ["HSE06 single point with band energies (20 atoms, 32 k-points, bands at 1 k-point): 14 s on 16 vCPUs (AMD EPYC).", "r²SCAN single point with independent-particle optics (20 atoms, 72 k-points, 36-point k-mesh for the optics, 176 bands, k·p interpolation between the k-points): 2.4 min on 4 vCPUs (Intel Xeon).", "r²SCAN single point with independent-particle optics (20 atoms, 72 k-points, 1 k-point for the optics, 68 empty bands): 57 s on 4 vCPUs (Intel Xeon).", "Together these used 17 vCPU-minutes."]}}